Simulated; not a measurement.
{"formula": "TiV4Cr", "space_group": "P4/mmm", "property": "optical response and colour of a metal", "method": {"name": "r²SCAN", "program": "dft", "known_error": "In our tests on 21 metals, its reflectance near 633 nm missed the measured one by 4 percentage points in the median, but by 19 to 28 in copper, TiN and AuAl₂, and in an earlier test by 38 in VN."}, "notes": ["The spectrum is that of independent particles, without local fields or spin–orbit coupling. The free electrons' damping isn't calculated, but taken as 0.1 eV. The transitions between bands are smeared by 0.1 eV, and their lifetimes, which would smooth peaks and dips, are left out.", "A reflectance is a flat surface's at normal incidence, and the colour is that of its mirror reflection in daylight. They and ε are means over polarisations. The film is free-standing and has that mean ε, and the sunlight is AM1.5G. The sphere is far smaller than the wavelength, and a value for a range is a mean over photon energy. The dip is the lowest clear local minimum from 390 to 750 nm, and its place is only rough.", "These are the figures of the magnetic order that is given, and can change much with that order. The plasma energy and colour can be far off if the moments are false. Its magnetic order, with its orbitals, has less symmetry than the structure, and so adds to any difference between polarisations. Domains, or warmth, would average that part out.", "The lowest plasmon is taken as the first energy at which ε₁ rises through zero with an ε₂ under 2, or under 5 if that zero is sharp. The strongest peak of energy loss can lie far higher. Over 8 eV ε₁ often grazes zero, so the plasmon can be many eV wide, and another zero could have counted. Its energy hasn't been tested against measurement.", "The remaining notes are on the crystal's structure and ground state.", "r²SCAN puts the magnetic metals Cr, Fe and Co too low in energy beside many of their compounds, so one that has been made can seem unstable, most of all where that element is among its competing phases.", "r²SCAN can give a metal moments that are too large, or that the real one lacks, and can choose the wrong order.", "r²SCAN's large moments on V made several metals' volumes over 5% too large in our tests."], "caution": "The crystal's structure or ground state is in some doubt; see the notes after the results.", "values": {"unscreened_plasma_energy_of_free_electrons_eV": 3.76, "least_unscreened_plasma_energy_over_polarisations_eV": 2.72, "polarisation_of_plasmon_and_onset": "across c", "lowest_plasmon_eV": 9.84, "interband_onset_eV": null, "reflectance_percent": {"450 nm": 53, "550 nm": 52, "633 nm": 53, "650 nm": 54}, "permittivity_at_633_nm": {"ε1": 4.1, "ε2": 23}, "dip_in_reflectance": {"wavelength_nm": 580, "reflectance_percent": 52}, "interband_ε2": {"0.5 eV": 64, "0.75 eV": 44, "1 eV": 43, "1.25 eV": 35, "1.5 eV": 28, "2 eV": 22, "3 eV": 23, "5 eV": 8.4}, "colour_CIELAB": {"L*": 78, "a*": 0, "b*": -1, "C*": 1}, "sunlight_absorbed_by_an_opaque_piece_percent": 41, "daylight_through_a_10_nm_film_percent": 19, "width_of_hyperbolic_range_eV": 0.0, "absorption_of_a_small_sphere_in_water_um2_per_um3": {"400 to 700 nm": 10, "700 to 1350 nm": 4.6}, "mean_interband_ε2_from_800_to_2500_nm": 41}, "structure": {"cell": {"a": 3.016, "c": 9.298}, "sites": [["Ti", "1a", 0, 0, 0], ["V", "2g", 0, 0, 0.3494], ["V", "2h", 0.5, 0.5, 0.181], ["Cr", "1d", 0.5, 0.5, 0.5]], "relaxed_in": "r²SCAN", "starting_structure": "a calculated one from the Alexandria database"}, "ground_state": {"method": "r²SCAN", "program": "dft", "energy_above_hull_meV_per_atom": 35, "magnetic_order": "ferrimagnetic", "kind_of_order_is_decided_in_this_method": false}, "notes_on_the_results": {"notes": ["The free electrons' plasma energy is 3.76 eV (4.2 across c and 2.7 along c). The plasmon is given for light polarised across c, where the crystal conducts best. That polarisation's ε₁ first rises through zero at 0.87 eV, but with an ε₂ of 38 that is too damped to count as a plasmon. The lowest zero that is sharp, or has little loss, is the plasmon at 9.84 eV.", "Up to 8 eV, the mean ε₂ of the transitions between bands has a local peak of 4.6 at 7.3 eV. For light polarised across c, the ε₂ of the transitions between bands is already over 1 at 0.3 eV, the lowest energy that is looked at, so no onset is given. A clear window, in which it stays under 1 just above the plasmon, is looked for only where the plasmon lies under 5 eV.", "The absorption of a small sphere of it in water has no strong, clear peak between 0.5 and 5 eV, but rises to 41 μm² per μm³ by 5 eV. The sphere's plasmon needs ε₁ near −3.5 and a small ε₂.", "From 0.88 eV to 1.31 eV, ε₁ is negative for one polarisation and positive for another, and that is the widest of several such stretches. But to count as hyperbolic it has to be larger in size than ε₂ in both, and no such range is 0.05 eV wide. Within that stretch it comes nearest at 0.96 eV, where ε is 2.9 + 41i across c and −6.7 + 54i along c.", "The remaining notes are on the crystal's structure and ground state.", "The crystal's relaxation began in space group C2/m with 6 atoms in the primitive cell, and ended within 0.03 Å of the higher symmetry of space group P4/mmm.", "The magnetic order is undecided, since the lowest states are too close to rank with confidence."]}, "run_times": {"this_property": ["r²SCAN single point with independent-particle optics (12 atoms, 512 k-points, 113 empty bands, k·p interpolation between the k-points, spin-polarised): 98 min on 16 vCPUs (AMD EPYC)."]}}